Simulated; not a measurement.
{"formula": "BaSn2S3", "space_group": "Pm", "property": "Bader charges", "method": {"name": "r²SCAN+rVV10, with Bader's analysis of the density", "program": "our DFT code", "known_error": "In our tests on over 100 crystals, our DFT code's and VASP's mean charges of an element differed by 0.01 e in the median, and by about 0.3 e at most, in perchlorates, where our DFT code's match a calculation with all the electrons."}, "notes": ["Sites are numbered by element in the order of the structure's list, and are given only where an element's atoms differ by 0.05 e or more.", "A Bader charge is not an oxidation state: in a salt it's usually smaller, and in an alloy it also counts how the atoms share the space.", "Our own script averages the atoms' charges, and gives any maximum of the density on a bond between two like atoms of a non-metal or metalloid to those atoms.", "The values leave out spin–orbit coupling."], "caution": "The crystal's structure or ground state is in some doubt; see the notes after the results.", "structure": {"cell": {"a": 11.63, "b": 4.198, "c": 13.129, "beta": 90.43}, "sites": [["Ba", "1a", 0, 0, 0], ["Ba", "1a", -0.0002, 0, 0.6709], ["Ba", "1a", 0.0075, 0, 0.3323], ["Ba", "1a", 0.5071, 0, 0.4446], ["Sn", "1a", 0.5109, 0, 0.76], ["Sn", "1a", 0.4917, 0, 0.0986], ["Sn", "1b", 0.2387, 0.5, 0.6049], ["Sn", "1b", 0.2464, 0.5, 0.9254], ["Sn", "1b", 0.2487, 0.5, 0.254], ["Sn", "1b", 0.7201, 0.5, 0.8609], ["Sn", "1b", 0.7299, 0.5, 0.1899], ["Sn", "1b", 0.7385, 0.5, 0.5129], ["S", "1a", 0.2368, 0, 0.482], ["S", "1a", 0.2475, 0, 0.1278], ["S", "1a", 0.256, 0, 0.8001], ["S", "1a", 0.7211, 0, 0.6384], ["S", "1a", 0.7266, 0, 0.9836], ["S", "1a", 0.7379, 0, 0.3176], ["S", "1b", 0.4546, 0.5, 0.6308], ["S", "1b", 0.4553, 0.5, 0.9653], ["S", "1b", 0.4564, 0.5, 0.2767], ["S", "1b", 0.9365, 0.5, 0.8333], ["S", "1b", 0.9482, 0.5, 0.1666], ["S", "1b", 0.9497, 0.5, 0.5022]], "relaxed_in": "r²SCAN+rVV10", "starting_structure": "a calculated one from the Alexandria database"}, "values": {"mean_charges_e": {"Ba": 1.44, "Sn": 0.97, "S": -1.13}, "charges_of_unlike_sites_e": {"Sn1": 1.05, "Sn2": 1.09, "Sn3": 0.93, "Sn4": 0.91, "Sn5": 0.88, "Sn6": 0.98, "Sn7": 1.01, "Sn8": 0.92, "S1": -1.13, "S2": -1.08, "S3": -1.08, "S4": -1.09, "S5": -1.06, "S6": -1.13, "S7": -1.08, "S8": -1.01, "S9": -1.14, "S10": -1.25, "S11": -1.26, "S12": -1.21}, "mean_basin_volumes_Å3": {"Ba": 25.5, "Sn": 23.9, "S": 29.0}}, "ground_state": {"method": "r²SCAN+rVV10", "program": "our DFT code", "energy_above_hull_meV_per_atom": 53, "magnetic_order": "none"}, "notes_on_the_results": {"notes": ["The remaining notes are on the crystal's structure and ground state.", "The crystal lies 53 meV per atom above another structure of this formula, a measured one (COD 2106925) in space group P2_1/m.", "At its size, the gap in r²SCAN+rVV10 is typically 20 to 40% too narrow, by our tests, and can be under half the real one."]}, "run_times": {"this_property": ["Our DFT code, r²SCAN+rVV10 single point with Bader charges (24 atoms, 72 k-points): 38 s on 16 vCPUs (AMD EPYC)."]}}